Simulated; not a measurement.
{"property": "how strain changes a point defect's energies", "host": "rock-salt TaC", "formula": "TaC", "defect": "Be on a site of Ta", "symbol": "Be_Ta", "method": "Plane-wave PAW DFT, in a supercell of 128 sites with 6×6×6 k-points, Methfessel–Paxton smearing of 0.2 eV and the defect's own symmetry, at 0 K and without vibrations, dispersion or spin–orbit coupling. It started on that site and was rattled and relaxed, and no other site was searched. PBEsol relaxed the atoms to 0.005 eV/Å without strain, and to 0.01 at each strain of the series. r²SCAN and RPBE each moved the atoms again, without strain. Each method has its own lattice and elastic constants, and its cutoff's middle is 390 eV in PBEsol, 450 eV in r²SCAN and 390 eV in RPBE. Each relaxed cell was searched for lower electronic states of that symmetry. A strained one starts from the unstrained structure and magnetic order, so another form may come lower under strain. Dipoles come from the stress less the perfect supercell's, averaged over the defect's own symmetry.", "known_error": "On about 4×4×4 k-points the main method (PBEsol, or RPBE in Fe, Co and Ni) missed 63 measured volumes of solutes and vacancies in elemental metals by just over 25% of their mean size on average, with every clear sign right, which narrowly fails a mark that was set beforehand. It was worst in iron and for both vacancies that were checked, whose contractions came out about twice the measured ones. No compound was checked. The series' departures from straight lines depend on the k-mesh, and are unsure.", "definitions": "Strain and stress are positive in tension. The conventional cell's a lies along x and its b in the plane of x and y, and tensors are listed as xx, yy, zz, yz, xz and xy. The elastic dipole is minus the formation energy's slope in the strain, with the atoms' chemical potentials fixed. The relaxation volume is that energy's slope in the pressure, where 1 Å³ is 6.24 meV/GPa. It's the crystal's change of volume at a fixed number of sites. An atom's listed neighbours are only its nearest, and may leave out bonds that are over about a tenth longer. Under biaxial strain the crystal is a film on the named plane with a free face, and under uniaxial stress a bar along the named direction with free sides, both by linear elasticity.", "notes": [], "host_crystal": {"space_group": "Fm-3m", "a_b_c_Å": {"PBEsol": [4.439, 4.439, 4.439], "r²SCAN": [4.462, 4.462, 4.462], "RPBE": [4.495, 4.495, 4.495]}, "volume_per_atom_Å3": {"PBEsol": 10.93, "r²SCAN": 11.1, "RPBE": 11.36}, "bulk_modulus_GPa": {"PBEsol": 341, "r²SCAN": 336, "RPBE": 310}, "elastic_constants_in_PBEsol_GPa": {"C11": 774, "C12": 125, "C44": 185}}, "structure_in_PBEsol": {"point_group_within_0.04_Å": "3m", "in_words": "One Be has 3 C at 1.90 Å, and lies 0.53 Å from a site of Ta, which in the perfect crystal has 6 neighbours at a mean 2.22 Å.", "nearest_atoms_Å": ["Be 0.00 0.00 0.00", "C -0.29 1.86 0.29", "C 1.86 -0.29 0.29", "C -0.29 -0.29 -1.86"]}, "Bader_charges_and_volumes_in_PBEsol": "Be +1.67 e and 2.1 Å³; the perfect host's C -1.86 e and 10.9 Å³; the perfect host's Ta +1.86 e and 10.9 Å³", "elastic_dipole_eV": {"PBEsol": [-6.6, -6.6, -6.6, -1.0, -1.0, 1.0], "r²SCAN": [-5.5, -5.5, -5.5, -1.4, -1.4, 1.4], "RPBE": [-5.6, -5.6, -5.6, -1.2, -1.2, 1.2]}, "relaxation_volume_Å3": {"PBEsol": -3.1, "r²SCAN": -2.6, "RPBE": -2.9}, "slopes_of_the_formation_energy": {"meV_per_%_of_biaxial_strain": {"(0 0 1)": {"PBEsol": 111, "r²SCAN": 90, "RPBE": 92}}, "meV_per_%_of_strain_under_uniaxial_stress": {"[1 0 0]": {"PBEsol": 48, "r²SCAN": 38, "RPBE": 39}}}, "agreement_of_the_methods": "Each of the defect's volumes and slopes has 3 methods. Of the 3 that aren't close to zero, they agree on every sign, and their range is a median 19% of the largest size.", "series_in_PBEsol": {"hydrostatic_pressure": {"volume_change_%": [-1.5, 0.0, 1.5], "pressure_GPa": [5.29, 0.0, -4.95], "defect": {"change_in_formation_energy_meV": [-108, 0, 91], "mean_distance_from_Be_to_its_3_nearest_C_Å": [1.909, 1.902, 1.899]}}, "biaxial_strain_on_(0 0 1)": {"strain_%": [-2.0, -1.0, 0.0, 1.0, 2.0], "stress_GPa": [-19.39, -9.12, 0.0, 8.07, 15.18], "volume_change_per_unit_strain": 1.68, "defect": {"change_in_formation_energy_meV": [-346, -141, 0, 86, 127], "mean_distance_from_Be_to_its_3_nearest_C_Å": [1.937, 1.913, 1.902, 1.901, 1.904]}}, "uniaxial_stress_along_[1 0 0]": {"strain_%": [-1.0, 0.0, 1.0], "stress_GPa": [-7.78, 0.0, 7.0], "volume_change_per_unit_strain": 0.72, "defect": {"change_in_formation_energy_meV": [-62, 0, 34], "mean_distance_from_Be_to_its_3_nearest_C_Å": [1.908, 1.902, 1.902]}}}, "run_times": ["PBEsol relaxation, in the DFT code (128 atoms): 81 s on 32 vCPUs (AMD EPYC).", "PBEsol relaxation and search for lower states of the perfect supercell, in the DFT code (128 atoms): 142 s on 32 vCPUs (Intel Xeon).", "PBEsol relaxation and search for lower states, in the DFT code (128 atoms): 2,365 s on 32 vCPUs (Intel Xeon).", "PBEsol relaxations and searches for lower states under strain of the perfect supercell, in the DFT code, 3 runs (128 atoms): 517 to 1,836 s each on 32 vCPUs (AMD EPYC, Intel Xeon).", "PBEsol relaxations and searches for lower states under strain, in the DFT code, 3 runs (128 atoms): 2,025 to 4,955 s each on 32 vCPUs (AMD EPYC, Intel Xeon).", "PBEsol relaxations and searches for lower states under strain, in the DFT code, in which at least one calculation stopped for want of memory, 2 runs (128 atoms): 950 to 999 s each on 32 vCPUs (Intel Xeon).", "r²SCAN relaxation and search for lower states of the perfect supercell, in the DFT code (128 atoms): 193 s on 32 vCPUs (AMD EPYC).", "r²SCAN relaxation and search for lower states, in the DFT code (128 atoms): 2,037 s on 32 vCPUs (AMD EPYC 9755).", "RPBE relaxation and search for lower states of the perfect supercell, in the DFT code (128 atoms): 167 s on 32 vCPUs (Intel Xeon).", "RPBE relaxation and search for lower states, in the DFT code (128 atoms): 1,135 s on 32 vCPUs (AMD EPYC 9755)."]}